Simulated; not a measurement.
{"formula": "CsLa(SeO4)2", "space_group": "P-3", "property": "refractive index and optical absorption", "method": {"name": "r²SCAN by independent particles, moved to HSE06's gap, without excitons, local fields, phonons or spin–orbit coupling", "program": "dft", "known_error": "In our tests on 54 crystals with direct gaps over 1.2 eV, it missed the refractive index measured below the gap by 3% on average, while Abbe numbers were about a quarter too high, and absorption near the edge was often only half the measured."}, "notes": ["r²SCAN misplaces the f levels of La, so the transitions from or to them are unreliable.", "The onsets share the error of HSE06's gap. In our tests on 19 crystals other than halides to which it gave over 6 eV, HSE06 missed the measured gap, mostly an edge of absorption, by 0.65 eV on average, and was usually too narrow.", "The remaining notes are on the crystal's structure and ground state.", "The gap in r²SCAN is typically 20 to 30% too narrow, by our tests."], "values": {"refractive_index_at_long_wavelengths": 1.61, "electronic_permittivity": 2.6, "refractive_index_at_589_nm": 1.63, "refractive_index_at_589_nm_by_polarisation": {"across c": 1.62, "along c": 1.65}, "birefringence_at_long_wavelengths": 0.03, "birefringence_at_589_nm": 0.031, "abbe_number": 52, "onset_of_direct_absorption_at_1_per_μm_eV": 6.65, "onset_above_band_gap_eV": 0.43, "onset_of_direct_absorption_at_10_per_μm_eV": 6.86, "direct_absorption_at_589_nm_per_μm": 0, "efficiency_of_an_ideal_solar_cell_0.5_μm_thick_by_direct_absorption_percent": 0.0}, "structure": {"cell": {"a": 5.617, "c": 9.042}, "sites": [["Cs", "1a", 0, 0, 0], ["La", "1b", 0, 0, 0.5], ["Se", "2d", "1/3", "2/3", 0.2676], ["O", "2d", "1/3", "2/3", 0.089], ["O", "6g", 0.0908, 0.3682, 0.3333]], "relaxed_in": "r²SCAN", "starting_structure": "a calculated one from the Alexandria database"}, "ground_state": {"method": "r²SCAN", "program": "dft", "energy_above_hull_meV_per_atom": 45, "magnetic_order": "none"}, "notes_on_the_results": {"notes": ["Every transition is moved up by 1.23 eV, which makes the least direct gap 6.22 eV, as in HSE06. That is also its band gap.", "The transition across r²SCAN's least direct gap, at Γ, is weak: its Kane energy 2|p|²/m is 0.04 eV, as a mean over polarisations (0.06 across c and 0.00 along c). That is summed over the 2 transitions within about 0.03 eV of the lowest. The first transition at that point whose mean Kane energy is 1 eV or more lies 1.10 eV higher.", "Direct absorption that is under 1 per μm, but can still matter in a thick piece, begins at the least direct gap of 6.22 eV.", "The polarisations' onsets lie close together: their spread, from where one reaches 1 per μm to where all do, is 0.01 eV.", "Up to 13 eV, the mean ε₂, smoothed by 0.1 eV, has 5 peaks, of which the lowest in energy and the most prominent are 3.3 at 7.9 eV, 2.7 at 8.7 eV, 3.2 at 9.8 eV and 2.9 at 11.3 eV.", "The remaining notes are on the crystal's structure and ground state.", "The crystal lies 45 meV per atom above another structure of this formula, one built by analogy with a form of RbLaSe₂O₈, in space group P2_1/c."]}, "run_times": {"this_property": ["HSE06 single point with band energies (12 atoms, 32 k-points, bands at 1 k-point): 11 s on 16 vCPUs (AMD EPYC).", "r²SCAN single point with independent-particle optics (12 atoms, 75 k-points, 110 bands, k·p interpolation between the k-points): 48 s on 4 vCPUs (Intel Xeon).", "r²SCAN single point with independent-particle optics (12 atoms, 75 k-points, 1 k-point for the optics, 40 empty bands): 15 s on 4 vCPUs (Intel Xeon).", "Together these used 7.1 vCPU-minutes."]}}